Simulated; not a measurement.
{"formula": "RbAg3S2", "space_group": "C2/m", "property": "dielectric response", "method": {"name": "r²SCAN perturbation theory, at 0 K", "program": "dft", "known_error": "In our tests against measurements, in r²SCAN, electronic permittivities over 5, in transition metals' compounds, were typically 16% too high (12 crystals), and static ones under 20 in those compounds were 13% off (10, mostly measured at room temperature)."}, "notes": ["In our tests on crystals that have gaps under 1.5 eV and no Pb or Bi, the electronic permittivity was up to 40% off.", "The indices and the reflectance, at normal incidence, hold well below the gap and above the vibrations, and the polarisability is by Clausius and Mossotti's relation. A single permittivity is a mean over directions, and the single index and the reflectance follow from the mean electronic permittivity. The principal indices are listed lowest first, and the birefringence is their spread.", "Tensors have x along a and y in the plane of a and b, and a Born tensor is that of the atom at its site's listed position, with a row for each direction of the field. An element's sites are numbered in the structure's order.", "The listed frequencies are harmonic, at Γ and transverse, with each degenerate set given once. Stability away from Γ wasn't calculated.", "The remaining notes are on the crystal's structure and ground state.", "r²SCAN puts Cu's and Ag's filled d levels too high, so such a compound's gap is typically 0.6 to 1.1 eV too narrow, and can close."], "caution": "Some of these results are doubtful; see the notes after them.", "structure": {"cell": {"a": 16.073, "b": 4.298, "c": 8.858, "beta": 114.34}, "sites": [["Rb", "4i", 0.1329, 0, 0.0414], ["Ag", "4i", 0.0604, 0, 0.4054], ["Ag", "4i", 0.3111, 0, 0.5865], ["Ag", "4i", 0.4025, 0, 0.3493], ["S", "4i", 0.1967, 0, 0.704], ["S", "4i", 0.4805, 0, 0.773]], "relaxed_in": "r²SCAN", "starting_structure": "a calculated one from the Materials Project"}, "values": {"static_permittivity": 13.1, "electronic_permittivity": 6.5, "ionic_permittivity": 6.63, "refractive_index": 2.55, "principal_refractive_indices": [2.281, 2.669, 2.677], "birefringence": 0.396, "reflectance_below_the_gap": 0.19, "electronic_polarisability_Å3_per_formula_unit": 21.5, "static_permittivity_tensor": [[12.0, 0, -1.3], [0, 16.2, 0], [-1.3, 0, 11.2]], "electronic_permittivity_tensor": [[7.12, 0, -0.1], [0, 7.16, 0], [-0.1, 0, 5.21]], "born_charges_e": [{"site": "Rb", "mean": 1.41, "tensor": [[1.16, 0, -0.02], [0, 1.16, 0], [0.04, 0, 1.92]]}, {"site": "Ag1", "mean": 0.92, "tensor": [[0.55, 0, 0.45], [0, 1.5, 0], [0.22, 0, 0.71]]}, {"site": "Ag2", "mean": 0.9, "tensor": [[1.38, 0, -0.16], [0, 0.69, 0], [0, 0, 0.62]]}, {"site": "Ag3", "mean": 0.99, "tensor": [[1.18, 0, -0.21], [0, 1.44, 0], [-0.18, 0, 0.33]]}, {"site": "S1", "mean": -2.15, "tensor": [[-2.16, 0, -0.06], [0, -2.55, 0], [-0.07, 0, -1.75]]}, {"site": "S2", "mean": -2.06, "tensor": [[-2.12, 0, -0.02], [0, -2.25, 0], [-0.02, 0, -1.83]]}], "infrared_active_frequencies_cm-1": [35, 43, 53, 57, 61, 75, 81, 88, 91, 143, 170, 201, 205, 237, 269], "permittivity_that_each_adds": [0.57, 0.64, 0.11, 0.55, 0.0, 0.02, 0.02, 0.44, 0.36, 2.33, 0.76, 0.01, 0.5, 0.3, 0.01], "other_optical_frequencies_cm-1": [32, 41, 46, 58, 59, 63, 71, 75, 82, 91, 92, 98, 169, 184, 189, 219, 243, 274], "highest_polar_longitudinal_frequency_cm-1": 270}, "ground_state": {"method": "r²SCAN", "program": "dft", "energy_above_hull_meV_per_atom": 9, "magnetic_order": "none"}, "notes_on_the_results": {"notes": ["The k-mesh may be coarse for the vibrations. It wasn't refined further, since a small error in their forces would change the static permittivity by under 4%.", "The least direct gap is only 0.66 eV in r²SCAN, whose gaps are usually too narrow, so the electronic permittivity and the figures that grow with it may be too large. In our tests r²SCAN's ε∞ was 7% above measurement in GaAs, but 29% in Cu₂O, whose band edge has d states.", "Of the 6.63 that the ions add to the mean permittivity, 2.33 comes from the vibration at 143 cm⁻¹ (kinetic energy 81% S and 16% Ag), 0.76 from that at 170 cm⁻¹ (78% S and 21% Ag) and 0.64 from that at 43 cm⁻¹ (90% Ag). The lowest vibration that adds 0.1 or more is at 35 cm⁻¹ (96% Ag), and adds 0.57. The polar vibrations' mean frequency, weighted by what each adds and taken over inverse squares, is 72 cm⁻¹.", "The lowest optical vibration's kinetic energy is 77% Ag and 16% S, and the highest one's 94% S.", "The structure's symmetry forbids piezoelectricity.", "The remaining notes are on the crystal's structure and ground state.", "Another structure of this formula, one from OQMD in space group P-3m1, lies 6 meV per atom below the crystal."]}, "run_times": {"this_property": ["r²SCAN DFPT Γ-point phonons, permittivity and Born charges with their ground state (12 atoms, 144 k-points, 576-point k-mesh for the density and further k-points of its own for the field's response): 3.9 min on 16 vCPUs (AMD EPYC)."]}}